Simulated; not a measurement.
{"formula": "SrNi4Si4", "space_group": "P4_2/nmc", "property": "relaxed structure and formation energy", "method": {"name": "r²SCAN", "program": "dft", "known_error": "On alloys and other crystals with few anions or none in our tests, it missed measured formation enthalpies by 0.05 eV per atom and volumes by 1.5% on average. Its competing phases and elements may have used any of our builds. Put on one zero, their energies agreed within 0.13 meV per atom in nine of ten, but about one magnetic run in fifty ended in another state."}, "notes": ["A learned potential took the relaxation's first steps, and DFT finished it. No distortion of lower symmetry was looked for, except any that an order of spins or orbitals brings, so the crystal may be unstable against one.", "The hull is built from a list of measured and predicted phases of these elements, in the same method. Most of those were relaxed by a learned potential and then loosely by DFT, which in a few left the potential's cell as it was.", "In our tests the cohesive energies of 22 transition metals missed by 0.4 eV per atom on average, and a compound carries its elements' errors in proportion.", "The states at the Fermi level are averaged over about 0.1 eV.", "The formation energy is relative to fcc Sr (ferromagnetic in r²SCAN, unlike the real metal; the moments lower that metal by about 8 meV per Sr atom), ferromagnetic fcc Ni and diamond Si.", "Our list of phases has no other structure of this formula, so none was compared."], "values": {"formation_energy_eV_per_atom": -0.476, "energy_above_hull_meV_per_atom": 66, "cohesive_energy_eV_per_atom": 4.82, "band_gap_eV": 0.0, "states_at_fermi_level_per_eV_per_atom": 0.36, "unenhanced_sommerfeld_coefficient_mJ_per_K2_per_mol_of_atoms": 0.84, "density_g_per_cm3": 5.7, "volume_Å3_per_atom": 14.08, "magnetic_order": "none", "dimensions_of_bonding": 3, "is_polar": false, "nearest_neighbours_Å": {"Ni–Si": 2.3, "Sr–Si": 3.07}, "neighbours": {"Sr": "12 Si (4 at 3.07 and 8 at 3.36 Å) and 12 Ni (8 at 3.26 and 4 at 3.37 Å)", "Ni": "5 Si (2 at 2.30, 1 at 2.31 and 2 at 2.40 Å), 3 Ni (1 at 2.60 and 2 at 2.88 Å) and 3 Sr (2 at 3.26 and 1 at 3.37 Å) [1 more Ni at 3.07 Å]", "Si": "5 Ni (2 at 2.30, 1 at 2.31 and 2 at 2.40 Å), 1 Si at 2.34 Å and 3 Sr (1 at 3.07 and 2 at 3.36 Å) [3 more Si at 3.12 to 3.33 Å]"}, "lowest_mixture_of_other_formulas": [{"formula": "NiSi", "space_group": "Pnma", "share_of_atoms": 0.37, "formation_energy_eV_per_atom": -0.475, "structure_is_from": "the Materials Project"}, {"formula": "SrNi5Si3", "space_group": "Cmcm", "share_of_atoms": 0.333, "formation_energy_eV_per_atom": -0.587, "structure_is_from": "Alexandria"}, {"formula": "SrNiSi2", "space_group": "R-3m", "share_of_atoms": 0.296, "formation_energy_eV_per_atom": -0.574, "structure_is_from": "Alexandria"}], "energy_above_that_mixture_meV_per_atom": 66}, "structure": {"origin_choice": 2, "cell": {"a": 5.666, "c": 7.895}, "sites": [["Sr", "2a", 0.75, 0.25, 0.75], ["Ni", "8g", 0.25, 0.021, 0.6304], ["Si", "8g", 0.25, 0.0434, 0.9228]], "relaxed_in": "r²SCAN", "before_relaxation": {"source": "a calculated one from the Alexandria database", "space_group": "P4_2/nmc", "origin_choice": 2, "cell": {"a": 5.717, "c": 7.942}, "sites": [["Sr", "2a", 0.75, 0.25, 0.75], ["Ni", "8g", 0.25, 0.0205, 0.6303], ["Si", "8g", 0.25, 0.0438, 0.9228]]}}, "notes_on_the_results": {"notes": ["The relaxed crystal is itself among the listed phases, one from Alexandria.", "No lower state came from starting with parallel spins."]}, "run_times": {"relaxation_and_ground_state": ["The learned potential PET-OMat, first guess at the structure, which DFT may not use (18 atoms): 9 s on 4 vCPUs (AMD EPYC).", "r²SCAN single point, 5 runs (18 atoms): from 13 s (150 k-points, light settings) to 27 s (360 k-points) on 4 vCPUs, summing to 1.8 min.", "r²SCAN relaxation (18 atoms, 150 k-points, 5 steps): 9 s on 16 vCPUs (AMD EPYC).", "r²SCAN single point with band energies (18 atoms, 245 k-points, bands at 90 k-points): 13 s on 16 vCPUs (AMD EPYC).", "Together these used 14 vCPU-minutes."]}}